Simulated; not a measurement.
{"formula": "Li2Co12P7", "space_group": "P-6", "property": "altermagnetism and spin splitting", "method": {"name": "r²SCAN", "program": "dft", "known_error": "Its classing of a given order agreed with a second analysis for all 137 antiferromagnets in our tests, so it is as sure as the calculated order and structure."}, "notes": ["The remaining notes are on the crystal's structure and ground state.", "r²SCAN can give a metal moments that are too large, or that the real one lacks, and can choose the wrong order."], "values": {"is_altermagnet": false, "largest_spin_moment_within_a_sphere_μB": 0.96}, "structure": {"cell": {"a": 8.803, "c": 3.455}, "sites": [["Li", "1a", 0, 0, 0], ["Li", "1d", "1/3", "2/3", 0.5], ["Co", "3j", 0.1029, 0.3923, 0], ["Co", "3j", 0.3915, 0.2161, 0], ["Co", "3k", 0.0523, 0.7709, 0.5], ["Co", "3k", 0.5321, 0.0984, 0.5], ["P", "1e", "2/3", "1/3", 0], ["P", "3j", 0.0818, 0.6258, 0], ["P", "3k", 0.2557, 0.0428, 0.5]], "relaxed_in": "r²SCAN", "starting_structure": "a calculated one from the Materials Project"}, "ground_state": {"method": "r²SCAN", "program": "dft", "energy_above_hull_meV_per_atom": 0, "magnetic_order": "antiferromagnetic"}, "notes_on_the_results": {"notes": ["In the calculated order, spins are parallel out to 3.11 Å, and opposed in all of the Co4–Co4 pairs at 3.46 Å and in all at 4.65 Å. An element's sites are numbered as they come in the structure. The real crystal's pattern can be another.", "It isn't an altermagnet, since a translation takes one spin's atoms to the other's, which makes the two spins' bands the same at every k-point. None of the orders that were searched is one."]}}